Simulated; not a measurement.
{"formula": "V12FeSn3", "space_group": "Pmmm", "property": "relaxed structure and formation energy", "method": {"name": "r²SCAN", "program": "dft", "known_error": "On magnetic metals in our tests, it missed measured formation enthalpies by 0.08 eV per atom and volumes by 2% on average. Its competing phases and elements may have used any of our builds. Put on one zero, their energies agreed within 0.13 meV per atom in nine of ten, but about one magnetic run in fifty ended in another state."}, "notes": ["A learned potential took the relaxation's first steps, and DFT finished it. No distortion of lower symmetry was looked for, except any that an order of spins or orbitals brings, so the crystal may be unstable against one.", "The values with spin–orbit coupling rest on a further run, with no atom moved and the spins started along c. All the others leave it out.", "The hull is built from a list of measured and predicted phases of these elements, in the same method. Most of those were relaxed by a learned potential and then loosely by DFT, which in a few left the potential's cell as it was.", "In our tests the cohesive energies of 22 transition metals missed by 0.4 eV per atom on average, and a compound carries its elements' errors in proportion.", "The states at the Fermi level are averaged over about 0.1 eV.", "A label such as V1 counts that element's sites, in the structure's order.", "The formation energy is relative to bcc V, ferromagnetic bcc Fe and grey Sn.", "Our list of phases has no other structure of this formula, so none was compared.", "r²SCAN puts the magnetic metals Cr, Fe and Co too low in energy beside many of their compounds, so one that has been made can seem unstable, most of all where that element is among its competing phases. In our tests, the formation energies of CoSb, Co₂P, Zr₂Co, HfCo₂, FeGe, FeSi and Cr₃Si lay about 0.1 to 0.2 eV per atom above measured ones, but those of Pt's alloys with Cr or Fe (CrPt₃, FePt, FePt₃ and Fe₃Pt) lay about as far below. r²SCAN puts grey tin, the reference for Sn, about 0.1 eV per atom too far below white tin, the metal (against the real difference in Mehl et al., arXiv:2010.07168). So a metal's formation energy can be about 0.1 eV too high for each Sn atom, as our fit to measured intermetallics also finds, with a wide scatter. That changes its energy above the hull only where elemental Sn is a competing phase.", "r²SCAN can give a metal moments that are too large, or that the real one lacks, and can choose the wrong order."], "caution": "Some of these results are doubtful; see the notes after them.", "values": {"formation_energy_eV_per_atom": -0.071, "energy_above_hull_meV_per_atom": 61, "cohesive_energy_eV_per_atom": 4.48, "band_gap_eV": 0.0, "states_at_fermi_level_per_eV_per_atom": 1.02, "unenhanced_sommerfeld_coefficient_mJ_per_K2_per_mol_of_atoms": 2.41, "density_g_per_cm3": 7.35, "volume_Å3_per_atom": 14.44, "magnetic_order": "ferrimagnetic", "kind_of_order_is_decided_in_this_method": false, "net_moment_μB_per_formula_unit": 1.43, "formation_energy_with_spin_orbit_eV_per_atom": -0.071, "band_gap_with_spin_orbit_eV": 0.0, "states_at_fermi_level_with_spin_orbit_per_eV_per_atom": 1.03, "dimensions_of_bonding": 3, "is_polar": false, "nearest_neighbours_Å": {"V–V": 2.2, "V–Fe": 2.59, "V–Sn": 2.71}, "neighbours": {"V1": "10 V (2 at 2.29 to 2.57 and 8 at 2.88 to 2.97 Å), 2 Fe at 2.70 Å and 2 Sn at 2.74 Å", "V2": "10 V (2 at 2.39 to 2.48 and 8 at 3.00 to 3.11 Å) and 4 Sn (2 at 2.73 and 2 at 2.74 Å)", "V3": "10 V (1 at 2.20, 1 at 2.49 and 8 at 2.96 to 2.97 Å), 2 Fe at 2.67 Å and 2 Sn at 2.77 Å", "V4": "10 V (2 at 2.49 to 2.56 and 8 at 2.98 to 3.00 Å) and 4 Sn (2 at 2.71 and 2 at 2.75 Å)", "V5": "10 V (2 at 2.33 to 2.55 and 8 at 2.88 to 3.11 Å), 1 Fe at 2.59 Å and 3 Sn (2 at 2.75 and 1 at 2.81 Å)", "Fe": "12 V (4 at 2.59, 4 at 2.67 and 4 at 2.70 Å) [distorted icosahedron]", "Sn1 and Sn2": "12 V at 2.71 to 2.81 Å [icosahedron]"}, "lowest_mixture_of_other_formulas": [{"formula": "V3Sn", "space_group": "Pm-3n", "share_of_atoms": 0.75, "formation_energy_eV_per_atom": -0.147, "structure_is_from": "the Materials Project"}, {"formula": "V3Fe", "space_group": "P4/mmm", "share_of_atoms": 0.25, "formation_energy_eV_per_atom": -0.085, "structure_is_by_analogy": true}], "energy_above_that_mixture_meV_per_atom": 61}, "structure": {"cell": {"a": 4.879, "b": 4.862, "c": 9.743}, "sites": [["V", "2m", 0, 0.2641, 0], ["V", "2n", 0, 0.2454, 0.5], ["V", "2s", 0.5, 0, 0.113], ["V", "2s", 0.5, 0, 0.3688], ["V", "4x", 0.2614, 0.5, 0.2377], ["Fe", "1f", 0.5, 0.5, 0], ["Sn", "1h", 0.5, 0.5, 0.5], ["Sn", "2q", 0, 0, 0.2485]], "relaxed_in": "r²SCAN", "before_relaxation": {"source": "a guess, made by putting other elements into a known structure and scaling its cell", "space_group": "Pmmm", "cell": {"a": 4.868, "b": 4.878, "c": 9.775}, "sites": [["V", "2m", 0, 0.2555, 0], ["V", "2n", 0, 0.2444, 0.5], ["V", "2s", 0.5, 0, 0.117], ["V", "2s", 0.5, 0, 0.37], ["V", "4x", 0.2546, 0.5, 0.2431], ["Fe", "1f", 0.5, 0.5, 0], ["Sn", "1h", 0.5, 0.5, 0.5], ["Sn", "2q", 0, 0, 0.2508]]}}, "notes_on_the_results": {"notes": ["The magnetic order is undecided, since the lowest states are too close to rank with confidence."]}, "run_times": {"relaxation_and_ground_state": ["The learned potential PET-OMat, first guess at the structure, which DFT may not use (16 atoms): 13 s on 4 vCPUs (AMD EPYC).", "r²SCAN single point (16 atoms, 48 k-points, spin-polarised): 57 s on 4 vCPUs (AMD EPYC).", "r²SCAN single point (16 atoms, 180 k-points, spin-polarised, light settings): 2.2 min on 16 vCPUs (AMD EPYC).", "r²SCAN relaxation, 3 runs: from 10 s (16 atoms, 180 k-points, 5 steps) to 3.3 min (32 atoms, 196 k-points, spin-polarised, 5 steps) on 16 vCPUs, summing to 4.3 min.", "r²SCAN single point (16 atoms, 180 k-points, light settings): 10 s on 4 vCPUs (AMD EPYC).", "r²SCAN single point, 22 runs: from 8 s (16 atoms, 180 k-points, spin-polarised, light settings) to 2.9 min (32 atoms, 196 k-points, spin-polarised) on 16 vCPUs, summing to 9.2 min.", "r²SCAN single point with band energies (16 atoms, 392 k-points, bands at 195 k-points, spin-polarised): 44 s on 16 vCPUs (AMD EPYC).", "r²SCAN single point with density of states (16 atoms, 72 k-points, 576-point k-mesh for the density of states, spin-polarised): 38 s on 16 vCPUs (Intel Xeon).", "r²SCAN+SOC single point with density of states (16 atoms, 72 k-points, 576-point k-mesh for the density of states): 2.6 min on 16 vCPUs (Intel Xeon).", "Together these used 5.3 vCPU-hours."]}}